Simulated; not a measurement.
{"formula": "Ba5AuZn4", "space_group": "P4/mmm", "property": "relaxed structure and formation energy", "method": {"name": "r²SCAN", "program": "dft", "known_error": "On alloys and other crystals with few anions or none in our tests, it missed measured formation enthalpies by 0.05 eV per atom and volumes by 1.5% on average. Its competing phases and elements may have used any of our builds. Put on one zero, their energies agreed within 0.13 meV per atom in nine of ten, but about one magnetic run in fifty ended in another state."}, "notes": ["A learned potential took the relaxation's first steps, and DFT finished it. No distortion of lower symmetry was looked for, except any that an order of spins or orbitals brings, so the crystal may be unstable against one.", "The values with spin–orbit coupling rest on a further run, with no atom moved. All the others leave it out.", "The hull is built from a list of measured and predicted phases of these elements, in the same method. Most of those were relaxed by a learned potential and then loosely by DFT, which in a few left the potential's cell as it was.", "In our tests the cohesive energies of 22 transition metals missed by 0.4 eV per atom on average, and a compound carries its elements' errors in proportion.", "The states at the Fermi level are averaged over about 0.1 eV.", "A label such as Ba1 counts that element's sites, in the structure's order.", "The formation energy is relative to bcc Ba, fcc Au and hcp Zn.", "Our list of phases has no other structure of this formula, so none was compared."], "structure": {"cell": {"a": 4.055, "c": 20.406}, "sites": [["Ba", "1a", 0, 0, 0], ["Ba", "2g", 0, 0, 0.2011], ["Ba", "2g", 0, 0, 0.4037], ["Au", "1d", 0.5, 0.5, 0.5], ["Zn", "2h", 0.5, 0.5, 0.1012], ["Zn", "2h", 0.5, 0.5, 0.3001]], "relaxed_in": "r²SCAN", "before_relaxation": {"source": "a calculated one from the Alexandria database", "space_group": "P4/mmm", "cell": {"a": 4.076, "c": 20.643}, "sites": [["Ba", "1a", 0, 0, 0], ["Ba", "2g", 0, 0, 0.2006], ["Ba", "2g", 0, 0, 0.4035], ["Au", "1d", 0.5, 0.5, 0.5], ["Zn", "2h", 0.5, 0.5, 0.1011], ["Zn", "2h", 0.5, 0.5, 0.3]]}}, "values": {"formation_energy_eV_per_atom": -0.276, "energy_above_hull_meV_per_atom": 38, "cohesive_energy_eV_per_atom": 2.23, "band_gap_eV": 0.0, "states_at_fermi_level_per_eV_per_atom": 0.87, "unenhanced_sommerfeld_coefficient_mJ_per_K2_per_mol_of_atoms": 2.05, "density_g_per_cm3": 5.67, "volume_Å3_per_atom": 33.55, "magnetic_order": "none", "formation_energy_with_spin_orbit_eV_per_atom": -0.274, "band_gap_with_spin_orbit_eV": 0.0, "states_at_fermi_level_with_spin_orbit_per_eV_per_atom": 0.85, "dimensions_of_bonding": 3, "is_polar": false, "nearest_neighbours_Å": {"Ba–Au": 3.48, "Ba–Zn": 3.51}, "neighbours": {"Ba1": "8 Zn at 3.53 Å and 6 Ba (4 at 4.06 and 2 at 4.10 Å)", "Ba2": "8 Zn (4 at 3.51 and 4 at 3.52 Å) and 6 Ba (4 at 4.06, 1 at 4.10 and 1 at 4.13 Å)", "Ba3": "4 Au at 3.48 Å, 4 Zn at 3.56 Å and 6 Ba (1 at 3.93, 4 at 4.06 and 1 at 4.13 Å)", "Au": "8 Ba at 3.48 Å [cube]", "Zn1": "8 Ba (4 at 3.52 and 4 at 3.53 Å)", "Zn2": "8 Ba (4 at 3.51 and 4 at 3.56 Å)"}, "lowest_mixture_of_other_formulas": [{"formula": "Ba2Zn3", "space_group": "Immm", "share_of_atoms": 0.625, "formation_energy_eV_per_atom": -0.215, "structure_is_from": "Alexandria"}, {"formula": "Ba2Au", "space_group": "Fd-3m", "share_of_atoms": 0.3, "formation_energy_eV_per_atom": -0.562, "structure_is_from": "Alexandria"}, {"formula": "Ba2Zn", "space_group": "I4/mmm", "share_of_atoms": 0.075, "formation_energy_eV_per_atom": -0.149, "structure_is_from": "the Materials Project"}], "energy_above_that_mixture_meV_per_atom": 38}, "notes_on_the_results": {"notes": ["The relaxed crystal is itself among the listed phases, one from Alexandria.", "No lower state came from starting with parallel or opposed spins. The first, coarse run had moments, which died in the relaxation."]}, "run_times": {"relaxation_and_ground_state": ["The learned potential PET-MAD, first guess at the structure, which DFT may not use (10 atoms): 14 s on 4 vCPUs (AMD EPYC).", "r²SCAN single point, 9 runs (10 atoms): from 9 s (98 k-points, light settings) to 27 s (98 k-points, spin-polarised, light settings) on 4 vCPUs (AMD EPYC), summing to 2.8 min.", "r²SCAN single point, 5 runs (20 atoms, spin-polarised, light settings): from 13 s to 27 s (both of those: 50 k-points) on 16 vCPUs (AMD EPYC), summing to 94 s.", "r²SCAN relaxation (10 atoms, 128 k-points, spin-polarised, 4 steps): 18 s on 16 vCPUs (AMD EPYC).", "r²SCAN single point with band energies (10 atoms, 128 k-points, bands at 96 k-points): 12 s on 16 vCPUs (AMD EPYC).", "r²SCAN single point with density of states (10 atoms, 50 k-points, 400-point k-mesh for the density of states): 33 s on 4 vCPUs (AMD EPYC).", "r²SCAN+SOC single point with density of states (10 atoms, 50 k-points, 400-point k-mesh for the density of states): 21 s on 16 vCPUs (AMD EPYC).", "Together these used 53 vCPU-minutes."]}}